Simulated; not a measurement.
{"formula": "Na3PtRh3O8", "space_group": "R-3m", "property": "orbital make-up of the electronic states", "method": {"name": "r²SCAN, with Löwdin's projections of the states", "program": "our DFT code", "known_error": "In our tests on 61 crystals, our DFT code and VASP agreed within 0.05 eV on a centre and 1 point on a share nine times in ten, but another choice of orbitals often changes a share by 10 to 60% of itself, and typically moves a centre by 0.1 eV, or by 0.3 for an early metal's d and 0.7 for a metal's p."}, "notes": ["Our DFT code projects the states on free atoms' orbitals, made orthogonal by Löwdin's method, and our own script averages over energy, so counts and shares are approximate.", "A shell's centre is the mean energy of the middle 80% of its filled states, over all its element's atoms, and its marks are the means around their 10% and 90% points. Its count includes its share of the bonds, so a formally empty shell has one too.", "What a shell has below the lowest energy that is counted, as in the 2s bands of N, O and F, is left out, so its count can be short.", "Energies are from the valence-band top, and states are counted down to −12 eV. A shell may have gaps between its marks, so its centre is a mean and needn't be a level. Weight in a distant band can pull a mark far out, and the centre too.", "The shares of the highest filled and the lowest empty state are means over any states that are degenerate with them. Those within 0.3 eV can differ, since a flatter band nearby can outweigh that state.", "The rest of the states lies in shells that aren't named, such as most elements' outer s, or in no orbital, as between the atoms. Most metals' empty p shells aren't projected on, so their neighbours' counts and shares take in part of that weight.", "These states are calculated without spin–orbit coupling, which would split Pt 5d.", "The remaining notes are on the crystal's structure and ground state.", "In our tests on compounds of Rh, Ir, Pd, Pt or Au with oxygen or a halogen, the gap in r²SCAN was typically 30 to 50% narrower than HSE06's, which may itself be too wide."], "structure": {"cell": {"a": 6.196, "c": 15.658}, "sites": [["Na", "9d", 0.5, 0, 0.5], ["Pt", "3a", 0, 0, 0], ["Rh", "9e", 0.5, 0, 0], ["O", "6c", 0, 0, 0.2668], ["O", "18h", 0.1646, 0.8354, 0.0646]], "relaxed_in": "r²SCAN", "starting_structure": "a calculated one from the Alexandria database"}, "values": {"filled_shells": {"Pt 5d": {"electrons_per_atom": 7.7, "centre_eV": -4.33, "lower_mark_eV": -7.0, "upper_mark_eV": -1.4}, "Rh 4d": {"electrons_per_atom": 7.3, "centre_eV": -2.25, "lower_mark_eV": -6.2, "upper_mark_eV": -0.3}, "O 2p": {"electrons_per_atom": 4.9, "centre_eV": -4.42, "lower_mark_eV": -6.7, "upper_mark_eV": -1.4}}, "shares_within_0.3_eV_of_the_valence_band_top_percent": {"Rh 4d": 63, "O 2p": 31, "Pt 5d": 2, "the rest": 3}, "shares_within_0.3_eV_of_the_conduction_band_bottom_percent": {"Rh 4d": 34, "O 2p": 29, "Pt 5d": 22, "the rest": 15}, "shares_of_the_highest_filled_state_percent": {"Rh 4d": 59, "O 2p": 35, "Pt 5d": 3, "the rest": 3}, "shares_of_the_lowest_empty_state_percent": {"Rh 4d": 34, "O 2p": 25, "Pt 5d": 22, "the rest": 19}}, "ground_state": {"method": "r²SCAN", "program": "our DFT code", "energy_above_hull_meV_per_atom": 15, "magnetic_order": "none"}, "run_times": {"this_property": ["Our DFT code, r²SCAN single point with density of states (15 atoms, 5×5×5 k-mesh, 11×11×11 k-mesh for the density of states): 15 s on 16 vCPUs (Intel Xeon)."]}}